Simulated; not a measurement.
{"formula": "Ga2SeS2", "space_group": "Cc", "property": "spin–orbit splittings at the band edges", "method": {"name": "r²SCAN with spin–orbit coupling", "program": "dft", "known_error": "In our tests on 11 semiconductors with no atom heavier than tellurium, r²SCAN's split-off energies were typically 5% under the measured ones (in Carrier and Wei, arXiv:cond-mat/0403409), while its gaps are usually too narrow, and its spin splittings have had only one test against measurement (Sakano et al., arXiv:1205.3005)."}, "notes": ["The bands, and so the gap, were made self-consistent with spin–orbit coupling, with no atom moved.", "Coordinates of k are in the reciprocal axes of the conventional cell.", "The remaining notes are on the crystal's structure and ground state.", "The gap in r²SCAN is typically 20 to 30% too narrow, by our tests."], "values": {"r²SCAN_gap_without_the_coupling_eV": 1.68, "r²SCAN_gap_with_the_coupling_eV": 1.67, "valence_top_at": "near k = (0, 0.25, 0)", "conduction_bottom_at": "Γ", "valence_spin_splitting_meV": 12, "conduction_spin_splitting_meV": 0, "conduction_spin_splitting_coefficient_α_eV_Å": 0.18}, "structure": {"cell": {"a": 11.419, "b": 6.621, "c": 7.08, "beta": 120.85}, "sites": [["Ga", "4a", 0, 0.0682, 0], ["Ga", "4a", 0.1609, 0.4087, 0.4872], ["Se", "4a", 0.2105, 0.0923, 0.6526], ["S", "4a", 0.0343, 0.4093, 0.1055], ["S", "4a", 0.3655, 0.4172, 0.1183]], "relaxed_in": "r²SCAN", "starting_structure": "a calculated one from the Open Quantum Materials Database"}, "ground_state": {"method": "r²SCAN", "program": "dft", "energy_above_hull_meV_per_atom": 13, "magnetic_order": "none"}, "notes_on_the_results": {"notes": ["Without the coupling, neither edge is a threefold level that lies clear of the other bands, so no split-off energy is given.", "Spins at the valence edge: the band's two branches lie 12 meV apart, with their spins roughly along [0 0 1]. The edge is a valley away from the k-points at which time reversal makes them meet, so it has no linear coefficient. Of such points the band comes nearest to the edge at Γ, 15 meV lower, near which its branches part by 2αk, with α of 0.12 eV Å roughly along [0 0 1], under 0.05 along [0 1 0], and next to nothing at right angles to both.", "Spins at the conduction edge: the band's two branches lie within 1 meV of each other. Near Γ they part by 2αk, with a linear coefficient α of 0.18 eV Å roughly along [1 0 −3], 0.12 along [0 1 0], and next to nothing at right angles to both. The spins circle round the point at right angles to k, in Rashba's pattern. Their component along any one axis makes up at most 71% of their squared length, with each direction of k weighted by its splitting squared. Rashba's pattern makes up 94% of the spins' squared length, with the same weights.", "The remaining notes are on the crystal's structure and ground state.", "The crystal lies 13 meV per atom above another structure of this formula, one built by analogy with a form of Ga₂TeS₂, in space group I4_1md."]}, "run_times": {"this_property": ["r²SCAN+SOC single point with band energies (10 atoms, 48 k-points, with a search for the band edges over many further k-points): 29 s on 16 vCPUs (AMD EPYC)."]}}